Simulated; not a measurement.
{"kind": "the pinning of a ferroelectric domain wall by a point defect", "material": "GaN", "phase": "wurtzite (P6₃mc), whose non-polar parent has flat hexagonal layers. That phase is assumed, and needn't be the stable one, nor switch in practice", "condition": "on its own relaxed lattice", "wall": "180° wall on (10-10), the zigzag inversion boundary IDB*", "defect": "a vacancy of N, with a charge of +1", "site": "at (0.667, 0.333, 0) of the non-polar parent's cell", "method": "Plane-wave PAW DFT at 0 K, with no applied field and no zero-point energy, in our DFT code, whose builds are named with the runs below. The main method is r²SCAN+rVV10, on whose forces the structures were relaxed. The periodic cell has 216 sites and two walls, and is 25 Å long. Its vectors are held at the clean cell's, midway through a step. The defect repeats every 9.5 Å along the wall, one to 99 Å², and every energy is for that area. A uniform background balances its charge, with no correction. Its images make a charged sheet, whose field can attract a wall that is more polarisable than a domain. One wall was put at 4 places, 2.8 Å apart. At each, the defect began on its own site, wherever the switching had carried that, and its diffusion wasn't searched. Deep in a domain the defect lies 7.3 Å or more from either wall. Each time DFT relaxed it, the learned potential PET-MAD then relaxed 11 shaken copies, and DFT tried the lowest other forms that it found, and those from the wall's other places, if any. A wall's stated distance leaves out any slide or lean of under a fifth of a step. At its lowest place, the host's moves and any empty site count from a clean cell whose wall lies only about there, which can shift them by 0.1 Å or more. A climbing elastic band joins each place to the next. It began on the clean wall's path, and on another too where PET-MAD found a lower one from other orders of the moving rows. The wall was held flat, so that all the rows of atoms in one plane reverse together, and PET-MAD proposed the band's steps. A wall that moves row by row meets lower barriers. The values in r²SCAN, PBEsol, LDA and HSE06 are single points on the main method's structures, stretched to each one's own lattice, which tend to agree better than separate relaxations would. VASP 6.6.1 repeated the main method's points, with its own PAW potentials at 600 eV, and a roughly converged run put another spin state of one structure 2.9 eV higher. Our DFT code's energies are on a shifted 2×2×1 k-mesh, at a cutoff of 540 eV (510 in HSE06). Its search for lower electronic states was on for each of those points. They began as closed shells, and all of the main method's were also tested with spin.", "numerical_checks": "For 55 cases in AlN, GaN and ZnO, a cell of 1.5 or 2 times the area, with longer columns, changed 54 bindings by 0.012 eV on average (7% of their mean size, and 0.15 eV at most, though some under 0.04 eV rose by half or more), and one by 0.22 eV, or 46% (GaN's N vacancy with a charge of +3, which took another form in the wider cell). But the barrier through the defect, less the clean wall's, fell in 46 of the 47 that have one, on average by about 100% of its mean size, and in nine enough to change its sign. For three defects in PbTiO₃, at 2.25 times the area, those two changes were 27% and 87%. For six at HfO₂'s Pbca wall, at twice the area, they were 7% and 104%, and for a charged vacancy the second changed sign. At another of HfO₂'s (010) walls three bindings fell by 8 to 38%, most for a charged vacancy that had held the wall partway through a step. So barriers, and such bindings, hold only for the cell that is named. Other walls of fluorites, and the niobates, hadn't been compared so. In 16 cases VASP's bindings on the same structures differed by 4% on average. Three times as many shaken copies changed none of 15 defects in AlN, HfO₂ and PbTiO₃ by over 1 meV, but shakes can miss a lower form altogether. Only fluorites can have had such starts, and the method says if they did. ", "series": ["The 180° wall on (10-10), the zigzag inversion boundary IDB*, in GaN, on its own relaxed lattice, with a defect at (0.667, 0.333, 0) of the non-polar parent's cell, in a supercell of 216 sites, changing the defect"], "lab_check": "No measured barrier or binding energy was found, nor any directly measured wall energy, so those are unchecked. The main method met five of six marks on walls' structure and gap, which were set beforehand. At GaN's (10-10) wall one domain's Ga layers lie 7.5 pm along c from the other's N layers, against a measured 8 ± 1 (7% less), and the wall expands by 4.7 pm, against 0 ± 4, which is the miss (1.7% of the planes' spacing; Labat et al., doi:10.1021/acsnano.5b03857). That plane is lower than (11-20), as is seen. The gap there is unchanged within 0.4%, where luminescence suggests a fall of 0.55% (arXiv:1607.04036). That met its mark only barely, so small changes of a gap shouldn't be trusted. In GaN with 31% Sc, the steps between facing columns are 2% larger for the metals, and 15% smaller for N, than those imaged in a film that its authors modelled at that share (arXiv:2312.08645).", "frame": "The wall lies in the xy plane, with the domain A above it and B below, and a step moves it upwards, so that B grows. From the non-polar parent, A's cations are shifted against its anions towards +x, and B's towards −x, and at a 90° wall both towards +z as well. A row is a line of atoms along x.", "meanings": "The binding energy is how far the lowest of the wall's places lies below the defect deep in the domain that it prefers. It's about zero or negative for a defect that repels the wall. The highest climb is the largest rise from any place to a later one as the wall passes, where steps beyond those calculated are taken to have the clean barrier.", "binding_energy_eV": {"r²SCAN+rVV10": 0.265, "r²SCAN": 0.255, "PBEsol": 0.236, "LDA": 0.251, "HSE06": 0.245, "r²SCAN+rVV10 in VASP": 0.275}, "energy_deep_in_B_less_that_deep_in_A_eV": {"r²SCAN+rVV10": 0.0, "r²SCAN": 0.0, "PBEsol": 0.0, "LDA": 0.0, "HSE06": 0.0, "r²SCAN+rVV10 in VASP": 0.002}, "clean_wall's_barrier_eV": {"r²SCAN+rVV10": 3.439, "r²SCAN": 3.418, "PBEsol": 3.305, "LDA": 3.459, "HSE06": 3.425, "r²SCAN+rVV10 in VASP": 3.504}, "barrier_of_the_step_through_the_defect_upwards_and_downwards_eV": {"r²SCAN+rVV10": [2.94, 3.149], "r²SCAN": [2.928, 3.137], "PBEsol": [2.813, 2.997], "LDA": [2.945, 3.137], "HSE06": [2.95, 3.175], "r²SCAN+rVV10 in VASP": [2.976, 3.19]}, "highest_climb_to_pass_the_defect_upwards_and_downwards_eV": {"r²SCAN+rVV10": [3.704, 3.713], "r²SCAN": [3.673, 3.685], "PBEsol": [3.541, 3.548], "LDA": [3.71, 3.715], "HSE06": [3.671, 3.686], "r²SCAN+rVV10 in VASP": [3.78, 3.778]}, "agreement": "The methods agree on the sign of the defect's binding energy to the wall, and span 11% of the largest value. The methods agree on the sign of the barrier of the step through the defect, as the mean of its two directions, less the clean wall's, and span 13% of the largest value. The methods agree on the sign of the highest climb to pass the defect, in the harder direction, less the clean wall's barrier, and span 11% of the largest value.", "as_the_wall_passes": {"states": ["defect deep in A", "wall 4.6 Å below the defect", "top of band 1", "wall 1.8 Å below the defect", "top of band 2", "wall 0.9 Å above the defect", "top of band 3", "wall 3.7 Å above the defect", "defect deep in B"], "energies_eV": {"r²SCAN+rVV10": [0.0, 0.011, 3.449, -0.055, 2.884, -0.265, 3.375, -0.03, 0.0], "r²SCAN": [0.0, 0.011, 3.43, -0.046, 2.882, -0.255, 3.361, -0.031, 0.0], "PBEsol": [0.0, 0.01, 3.312, -0.052, 2.761, -0.236, 3.243, -0.028, 0.0], "LDA": [0.0, 0.01, 3.464, -0.059, 2.885, -0.251, 3.39, -0.029, 0.0], "HSE06": [0.0, 0.011, 3.441, -0.02, 2.93, -0.245, 3.385, -0.033, 0.0], "r²SCAN+rVV10 in VASP": [0.0, 0.01, 3.496, -0.061, 2.915, -0.275, 3.426, -0.031, 0.002]}}, "in_r²SCAN+rVV10": {"clean_wall_energy_mJ_per_m2": 343, "single_domain": {"lattice_Å": {"a": 3.177, "c": 5.174}, "change_of_polarisation_as_the_wall_passes_by_Berry_phases_µC_per_cm2": 268.4}, "deep_in_A": {"a vacancy of N": {"distances_of_the_nearest_counter_ions_from_the_empty_site_Å": [1.95, 1.95, 1.95, 1.97, 3.25]}, "furthest_move_of_a_host_atom": "N, by 0.03 Å"}, "deep_in_B": {"a vacancy of N": {"distances_of_the_nearest_counter_ions_from_the_empty_site_Å": [1.95, 1.95, 1.96, 1.97, 3.25]}, "furthest_move_of_a_host_atom": "N, by 0.03 Å"}, "at_the_lowest_of_the_wall's_places": {"a vacancy of N": {"distances_of_the_nearest_counter_ions_from_the_empty_site_Å": [1.87, 1.87, 1.88, 2.2, 3.22]}, "furthest_move_of_a_host_atom": "Ga, by 0.22 Å"}}, "from_the_last_filled_level_to_the_first_empty_one_on_the_k-mesh_deep_in_A_deep_in_B_and_at_the_lowest_place_eV": {"about": "The charged sheet bends the bands across this cell, which can narrow these by 1 eV or more, and in a squat cell its images can widen them. So they're neither the crystal's gap nor a lone defect's level.", "r²SCAN+rVV10": [2.85, 2.85, 2.95], "HSE06": [3.65, 3.65, 3.75], "with_the_walls_and_no_defect": {"r²SCAN+rVV10": 3.28, "HSE06": 4.11}}, "structure_in_r²SCAN+rVV10": {"about": "The atoms within 3.9 Å of the defect at the lowest of the wall's places, in Å from it.", "atoms": ["Ga -0.621 -1.546 -0.856", "Ga -0.621 1.546 -0.856", "Ga 0.048 0.001 1.875", "Ga 2.198 0.000 0.023", "N 2.012 0.000 1.900", "N 0.015 -1.569 -2.690", "N 0.015 1.570 -2.690", "N -2.558 -1.573 -0.879", "N -2.558 1.573 -0.879", "N -0.002 -3.155 0.000", "N -0.002 3.155 0.000", "N 2.603 -1.595 -0.893", "N 2.603 1.595 -0.893", "Ga -3.225 0.000 0.002", "N -0.566 -1.571 2.790", "N -0.566 1.572 2.790", "N -3.144 0.000 1.934", "Ga -0.626 0.000 -3.645", "Ga 1.960 -1.584 -2.743", "Ga 1.960 1.584 -2.743", "Ga 0.059 -3.181 1.947", "Ga 0.059 3.182 1.947", "Ga 1.979 -3.185 -0.001", "Ga 1.979 3.186 -0.001"]}, "run_times": ["r²SCAN+rVV10 relaxation of the unit cell in our DFT code, with starts or steps proposed by the learned potential PET-MAD, and its Berry phases (4 atoms): 25 s on 8 vCPUs (AMD EPYC).", "r²SCAN+rVV10 relaxations and elastic bands of a clean wall in our DFT code, with starts or steps proposed by the learned potential PET-MAD (36 atoms): 317 s on 8 vCPUs (AMD EPYC).", "r²SCAN+rVV10 single points in our DFT code, with a search for lower electronic states (36 atoms): 57 s on 8 vCPUs (AMD EPYC).", "r²SCAN+rVV10 relaxations and elastic bands of the clean wall in the defect's cell, in our DFT code, with starts or steps proposed by the learned potential PET-MAD (216 atoms): 1,372 s on 32 vCPUs (AMD EPYC).", "r²SCAN+rVV10 relaxations of the defect with the wall at one place, in our DFT code, with starts or steps proposed by the learned potential PET-MAD, 6 runs (215 atoms): 125 to 234 s each on 16 vCPUs (AMD EPYC).", "r²SCAN+rVV10 relaxations in our DFT code, where the defect's forms at the wall's places differed, from each other's: 5 s on 16 vCPUs (AMD EPYC).", "r²SCAN+rVV10 elastic bands of one step of the wall, in our DFT code, with starts or steps proposed by the learned potential PET-MAD, 3 runs (215 atoms): 1,263 to 2,986 s each on 16 vCPUs (AMD EPYC).", "r²SCAN+rVV10 single points in our DFT code, with a search for lower electronic states, 2 runs (215 to 216 atoms): 288 to 2,585 s each on 16 vCPUs (AMD EPYC).", "r²SCAN relaxation of the unit cell in our DFT code, with starts or steps proposed by the learned potential PET-MAD, and its Berry phases (4 atoms): 25 s on 8 vCPUs (AMD EPYC).", "r²SCAN single points in our DFT code, with a search for lower electronic states, 2 runs (215 to 216 atoms): 179 to 472 s each on 16 vCPUs (AMD EPYC).", "PBEsol relaxation of the unit cell in our DFT code, with starts or steps proposed by the learned potential PET-MAD, and its Berry phases (4 atoms): 22 s on 8 vCPUs (AMD EPYC).", "PBEsol single points in our DFT code, with a search for lower electronic states, 2 runs (215 to 216 atoms): 154 to 392 s each on 16 vCPUs (AMD EPYC).", "LDA relaxation of the unit cell in our DFT code, with starts or steps proposed by the learned potential PET-MAD, and its Berry phases (4 atoms): 28 s on 8 vCPUs (AMD EPYC).", "LDA single points in our DFT code, with a search for lower electronic states, 2 runs (215 to 216 atoms): 149 to 451 s each on 16 vCPUs (AMD EPYC, Intel Xeon).", "HSE06 relaxation of the unit cell in our DFT code, with starts or steps proposed by the learned potential PET-MAD (4 atoms): 28 s on 8 vCPUs (AMD EPYC).", "HSE06 single points in our DFT code, with a search for lower electronic states, 2 runs (215 to 216 atoms): 109 to 191 s each on one H200."]}